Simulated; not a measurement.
{"formula": "C8H6AgN3", "space_group": "P2_1/c", "property": "spin–orbit splittings at the band edges", "method": {"name": "r²SCAN with spin–orbit coupling", "program": "dft", "known_error": "In our tests on 11 semiconductors with no atom heavier than tellurium, r²SCAN's split-off energies were typically 5% under the measured ones (in Carrier and Wei, arXiv:cond-mat/0403409), while its gaps are usually too narrow, and its spin splittings have had only one test against measurement (Sakano et al., arXiv:1205.3005)."}, "notes": ["The bands, and so the gap, were made self-consistent with spin–orbit coupling, with no atom moved.", "The crystal has an inversion, which with time reversal keeps every level twofold, so no band's spins are split.", "Coordinates of k are in the reciprocal axes of the conventional cell.", "The remaining notes are on the crystal's structure and ground state.", "The gap in r²SCAN+rVV10 is typically 20 to 30% too narrow, by our tests."], "values": {"r²SCAN_gap_without_the_coupling_eV": 2.29, "r²SCAN_gap_with_the_coupling_eV": 2.28, "valence_top_at": "zone-boundary point k = (0.5, 0, 0)", "conduction_bottom_at": "Γ", "valence_spin_splitting_meV": 0, "valence_spin_splitting_coefficient_α_eV_Å": 0, "conduction_spin_splitting_meV": 0, "conduction_spin_splitting_coefficient_α_eV_Å": 0}, "structure": {"cell": {"a": 6.429, "b": 13.018, "c": 10.419, "beta": 124.6}, "sites": [["Ag", "4e", 0.0771, 0.0385, 0.2388], ["C", "4e", 0.0597, 0.2307, 0.8729], ["C", "4e", 0.16, 0.1556, 0.9867], ["C", "4e", 0.2131, 0.0627, 0.6477], ["C", "4e", 0.4147, 0.1274, 0.0634], ["C", "4e", 0.4334, 0.2486, 0.3984], ["C", "4e", 0.4353, 0.068, 0.6568], ["C", "4e", 0.4487, 0.6782, 0.485], ["C", "4e", 0.4746, 0.5488, 0.3169], ["N", "4e", 0.1912, 0.2207, 0.3276], ["N", "4e", 0.2376, 0.5109, 0.2478], ["N", "4e", 0.4003, 0.0022, 0.2367], ["H", "4e", 0.0394, 0.1186, 0.0146], ["H", "4e", 0.0422, 0.107, 0.5772], ["H", "4e", 0.1374, 0.753, 0.6861], ["H", "4e", 0.2504, 0.6613, 0.4318], ["H", "4e", 0.462, 0.7086, 0.1395], ["H", "4e", 0.4864, 0.1174, 0.5958]], "relaxed_in": "r²SCAN+rVV10", "starting_structure": "a measured one from the Crystallography Open Database"}, "ground_state": {"method": "r²SCAN+rVV10", "program": "dft", "energy_above_hull_meV_per_atom": 232, "magnetic_order": "none"}, "notes_on_the_results": {"notes": ["Without the coupling, neither edge is a threefold level that lies clear of the other bands, so no split-off energy is given."]}, "run_times": {"this_property": ["r²SCAN single point, 2 runs (72 atoms): 10 s (12 k-points) and 21 s (60 k-points) on 16 vCPUs (AMD EPYC).", "r²SCAN single point with band energies, 3 runs (72 atoms, 12 k-points): from 18 s (bands at 21 k-points) to 35 s (bands at 64 k-points) on 16 vCPUs (AMD EPYC), summing to 87 s.", "r²SCAN+SOC single point with band energies (72 atoms, 12 k-points, with a search for the band edges over many further k-points): 44 s on 16 vCPUs (AMD EPYC).", "Together these used 43 vCPU-minutes."]}}